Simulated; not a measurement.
{"formula": "TmVO4", "space_group": "I4_1/amd", "property": "dielectric response", "method": {"name": "r²SCAN perturbation theory, at 0 K", "program": "our DFT code", "known_error": "In our tests against measurements, in r²SCAN, electronic permittivities under 5, in transition metals' compounds, were typically 10% off (4 crystals), and static ones under 20 were 4% off (85, mostly measured at room temperature); in oxides with 4f in the core, three electronic ones were within 7% and four static ones under 30 were 1 to 22% off."}, "notes": ["The indices and the reflectance, at normal incidence, hold well below the gap and above the vibrations, and the polarisability is by Clausius and Mossotti's relation. A single permittivity is a mean over directions, and the single index and the reflectance follow from the mean electronic permittivity. The principal indices are listed lowest first, and the birefringence is their spread.", "Tensors have x along a and y in the plane of a and b, and a Born tensor is that of the atom at its site's listed position, with a row for each direction of the field.", "The listed frequencies are harmonic, at Γ and transverse, with each degenerate set given once. Stability away from Γ wasn't calculated.", "The remaining notes are on the crystal's structure and ground state.", "Tm is calculated as trivalent, with its 4f electrons held in the core, so their moment and levels are left out. Its PAW file is pslibrary's, regenerated with an added f projector that was set by agreement with VASP.", "Tm's empty 4f level may really lie below the conduction band, and narrow the gap.", "The gap in r²SCAN is usually too narrow, unless a real 4f level lies inside it."], "values": {"static_permittivity": 11.3, "electronic_permittivity": 4.02, "ionic_permittivity": 7.29, "refractive_index": 2.01, "principal_refractive_indices": [1.941, 1.941, 2.127], "birefringence": 0.186, "reflectance_below_the_gap": 0.112, "electronic_polarisability_Å3_per_formula_unit": 9.18, "static_permittivity_tensor": [[9.19, 0, 0], [0, 9.19, 0], [0, 0, 15.5]], "electronic_permittivity_tensor": [[3.77, 0, 0], [0, 3.77, 0], [0, 0, 4.53]], "born_charges_e": [{"site": "Tm", "mean": 4.36, "tensor": [[4.16, 0, 0], [0, 4.16, 0], [0, 0, 4.77]]}, {"site": "V", "mean": 3.83, "tensor": [[3.4, 0, 0], [0, 3.4, 0], [0, 0, 4.68]]}, {"site": "O", "mean": -2.05, "tensor": [[-0.82, 0, 0], [0, -2.96, -1.18], [0, -1.14, -2.36]]}], "infrared_active_frequencies_cm-1": [183, 196, 248, 316, 454, 800, 830], "permittivity_that_each_adds": [2.11, 3.1, 0.55, 0.0, 0.05, 0.96, 0.52], "other_optical_frequencies_cm-1": [97, 112, 119, 161, 188, 251, 266, 269, 357, 383, 398, 460, 496, 844, 859, 907, 927], "highest_polar_longitudinal_frequency_cm-1": 976}, "measured": ["The measured highest Raman-active phonon that isn't an LO mode is 898 cm⁻¹, at 77 K, by Raman scattering, on a single crystal (Sun, thesis, 1993).", "A measured frequency includes anharmonicity, which a harmonic one leaves out, and a mode that the measurement doesn't see can lie higher.", "Measured: highest zone-centre phonon 894 cm⁻¹ (Raman)."], "structure": {"origin_choice": 2, "cell": {"a": 7.026, "c": 6.214}, "sites": [["Tm", "4a", 0, 0.75, 0.125], ["V", "4b", 0, 0.25, 0.375], ["O", "16h", 0, 0.0639, 0.199]], "relaxed_in": "r²SCAN", "starting_structure": "a calculated one from the Materials Project"}, "ground_state": {"method": "r²SCAN", "program": "our DFT code", "energy_above_hull_meV_per_atom": 0, "magnetic_order_without_4f_moments": "none"}, "notes_on_the_results": {"notes": ["Of the 7.29 that the ions add to the mean permittivity, 3.10 comes from the vibration at 196 cm⁻¹ (kinetic energy 50% O, 38% Tm and 12% V), 2.11 from that at 183 cm⁻¹ (35% O, 34% Tm and 32% V) and 0.96 from that at 800 cm⁻¹ (68% O and 32% V). The polar vibrations' mean frequency, weighted by what each adds and taken over inverse squares, is 217 cm⁻¹.", "The lowest optical vibration's kinetic energy is 100% O, and the highest one's 100% O.", "The structure's symmetry forbids piezoelectricity."]}, "run_times": {"this_property": ["Our DFT code, r²SCAN DFPT Γ-point phonons, permittivity and Born charges with their ground state (12 atoms, 4×4×4 k-mesh): 66 s on 16 vCPUs (AMD EPYC)."]}}